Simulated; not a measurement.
{"formula": "As2Te3", "space_group": "C2/m", "property": "a dopant's or impurity's charge states, levels and formation energy", "of": {"defect": "interstitial Ag"}, "series": ["Guests between the atoms in As2Te3 (C2/m)", "Ag between the atoms in different crystals"], "results": {"r²SCAN+rVV10": {"method": {"name": "r²SCAN+rVV10 supercell at one k-point, searched from several starting structures in PBEsol, corrected for its size, and set against HSE06's band edges, with the energies of the states that are stable or nearly so from a larger supercell of 100 atoms at four k-points", "program": "VASP 6.6.1 for the supercells and the alignment of the band edges, and our DFT code for the host's permittivities, gap in HSE06 and competing phases, with our own scripts for the search, the relaxations and the size correction", "known_error": "As it's run here, against 10 measured levels of interstitials (all in Si or Ge), this method was 0.08 eV off on average, or 7% of the gap (18% at worst), where guessing mid-gap is 27% off. Any that it didn't find in the gap (2) count as at its edge. That passed our mark. As it's run here, against 33 measured levels of 4d and 5d metals on a site (21 in Si or Ge), this method was 0.18 eV off on average, or 14% of the gap (35% at worst), and mostly too high, where guessing mid-gap is 26% off. Any that it didn't find in the gap (5) count as at its edge. That passed our mark. For impurities of all sorts it missed our pass mark in Ge, since it lacked over a fifth of the levels and it often mistook the change from one guest to another: 29 levels were 24% of the gap off on average, and mostly too high. The tests of the method as it's run here weren't blind: the calculation, and our rules for which values count, were refined after results on those cases had been seen, though nothing was fitted to them. Formation energies were checked only for 8 interstitial 3d metals in Si, and were 0.43 eV (16%) from measured ones on average, and mostly too low.", "formation_energies": "They are VASP's, all lowered by 0.02 eV, which is our DFT code's difference from it on single points at a charge of +1, each with its own elements. That is because VASP's PAW files here are lighter."}, "values": {"host_band_gap_in_HSE06_eV": 0.76, "stable_charges": [1, 0], "further_charges_may_be_stable": true, "transition_levels": [{"charges": "+1/0", "rests_on": "a hydrogen-like model with r²SCAN's band mass", "above_valence_band_eV": 0.76, "below_conduction_band_eV": 0.0, "kind": "shallow donor"}], "formation_energy_with_fermi_level_at_valence_band_top_eV": {"+2": 0.55, "+1": 0.21, "0": 0.97}, "formation_energy_with_fermi_level_in_mid_gap_eV": 0.59, "growth_for_these_energies": {"favours_the_defect": "most", "chemical_potentials_from_elements_at_0_K_eV": {"Ag": -0.12}, "in_equilibrium_with": ["elemental As", "solid Ag₂Te from the Materials Project"]}}, "bader_charges": {"method": "Bader's partition of r²SCAN+rVV10's density in our DFT code, on VASP's structures and spins, in units of e. They are usually much smaller than formal charges.", "by_the_cell's_charge": {"+1": {"guest": 0.2, "nearest_neighbours": [{"element": "As", "count": 1, "mean_charge": 0.01, "in_the_perfect_crystal": 0.08}, {"element": "Te", "count": 5, "mean_charge": -0.1, "in_the_perfect_crystal": -0.09}]}}}, "second_code": {"method": "Our DFT code repeated the stable states in r²SCAN+rVV10 as single points on VASP's structures and spins, with its own PAW files and its own energies of the elements. It then searched each for a lower electronic state, with the spin free and the atoms held. The structures, the band edges, any change in a larger supercell and any hydrogen-like estimate are taken from the first calculation, so those aren't checked.", "formation_energy_from_the_elements_in_mid_gap": {"VASP_eV": 0.49, "dft_eV": 0.47, "difference_as_percent": -3.3}, "search_by_charge": {"+1": "It found no state more than 0.05 eV lower."}}}, "HSE06": {"method": {"name": "HSE06 supercell at one k-point, with the atoms relaxed from where r²SCAN+rVV10 left them after a search in PBEsol, and corrected for its size, with r²SCAN+rVV10's changes of energy in a larger supercell of 100 atoms at four k-points", "program": "Our DFT code, after the semilocal runs in VASP 6.6.1, with our own scripts for the search, the relaxations and the size correction", "known_error": "As it's run here, against 9 measured levels of interstitials (all in Si or Ge), this method was 0.13 eV off on average, or 12% of the gap (28% at worst), where guessing mid-gap is 26% off. Any that it didn't find in the gap (2) count as at its edge. That missed our pass mark, since it lacked over a fifth of the levels. It gave no value for 1 more. As it's run here, against 33 measured levels of 4d and 5d metals on a site (21 in Si or Ge), this method was 0.12 eV off on average, or 10% of the gap (32% at worst), and mostly too high, where guessing mid-gap is 26% off. Any that it didn't find in the gap (6) count as at its edge. That passed our mark. For impurities of all sorts it missed our pass mark in Ge, since it lacked over a fifth of the levels and it often mistook the change from one guest to another: 30 levels were 24% of the gap off on average, and mostly too high. The tests of the method as it's run here weren't blind: the calculation, and our rules for which values count, were refined after results on those cases had been seen, though nothing was fitted to them."}, "values": {"host_band_gap_eV": 0.73, "stable_charges": [1, 0], "further_charges_may_be_stable": true, "transition_levels": [{"charges": "+1/0", "rests_on": "a hydrogen-like model with r²SCAN's band mass", "above_valence_band_eV": 0.73, "below_conduction_band_eV": 0.0, "kind": "shallow donor"}]}}, "DD-RSH-CAM": {"method": {"name": "DD-RSH-CAM supercell at one k-point, with the atoms relaxed from where r²SCAN+rVV10 left them after a search in PBEsol, and corrected for its size, with r²SCAN+rVV10's changes of energy in a larger supercell of 100 atoms at four k-points", "program": "Our DFT code, after the semilocal runs in VASP 6.6.1, with our own scripts for the search, the relaxations and the size correction", "known_error": "As it's run here, against 9 measured levels of interstitials (all in Si or Ge), this method was 0.23 eV off on average, or 20% of the gap (54% at worst), and mostly too high, where guessing mid-gap is 26% off. Any that it didn't find in the gap (2) count as at its edge. That missed our pass mark, since it lacked over a fifth of the levels. It gave no value for 1 more. As it's run here, against 31 measured levels of 4d and 5d metals on a site (21 in Si or Ge), this method was 0.17 eV off on average, or 13% of the gap (32% at worst), and mostly too high, where guessing mid-gap is 25% off. Any that it didn't find in the gap (6) count as at its edge. That passed our mark. It gave no value for 2 more. For impurities of all sorts it missed our pass mark in Ge, since it lacked over a fifth of the levels and it often mistook the change from one guest to another: 30 levels were 23% of the gap off on average, and mostly too high. The tests of the method as it's run here weren't blind: the calculation, and our rules for which values count, were refined after results on those cases had been seen, though nothing was fitted to them."}, "values": {"host_band_gap_eV": 0.61, "stable_charges": [1, 0], "further_charges_may_be_stable": true, "transition_levels": [{"charges": "+1/0", "rests_on": "a hydrogen-like model with r²SCAN's band mass", "above_valence_band_eV": 0.61, "below_conduction_band_eV": 0.0, "kind": "shallow donor"}]}}}, "formation_energy_from_the_elements_in_mid_gap": {"about": "The guest comes from its element at 0 K, and any atom that it replaces returns to its own, so no compound limits their chemical potentials. The Fermi level is in the middle of HSE06's gap, and each method has its own lowest charge there. The elements have r²SCAN's structures and magnetic orders in each method, but for weak moments and moves worth under 0.05 eV, and any change that r²SCAN found in a larger supercell is added in each. Unless it's noted otherwise, the r²SCAN and rev-vdW-DF2 values are VASP's, shifted by our DFT code's difference from it on single points in r²SCAN. The HSE06 value comes from the same code and supercells as its levels, with no dispersion forces. The rev-vdW-DF2 value comes from single points in VASP on r²SCAN's structures and spins, at each charge within 0.5 eV of the lowest in r²SCAN. HSE06's and rev-vdW-DF2's formation energies haven't been checked against measurements.", "r²SCAN+rVV10": {"program": "VASP, shifted towards our DFT code", "charge": 1, "energy_eV": 0.47}, "HSE06": {"program": "our DFT code", "charge": 1, "energy_eV": 0.39, "by_charge_with_fermi_level_at_valence_band_top_eV": {"+1": 0.02}}, "rev-vdW-DF2": {"program": "VASP, shifted towards our DFT code", "charge": 1, "energy_eV": 0.44}, "agreement": {"on_the_sign": "they agree", "spread_eV": 0.08, "spread_as_percent_of_the_mean_size": 18}}, "explaining_quantities": {"about": "These are for the first supercell, and the charges that came out stable, except those whose energy is only an estimate. Each functional relaxes from the last one's structure, and stops once it's predicted to gain under 8 meV more (16 in r²SCAN, after its first step), so distances may be a few hundredths of an Å off its own minimum, or still the last one's. One k-point can split bonds that should be equal, by as much as 6% for a soft centre in a narrow gap, and so a splitting of that size doesn't show a real distortion. A guest's move off its site may be false too. Orbitals are Kohn–Sham ones at the supercell's one k-point, which misses the band edges, and count from that functional's own valence-band top with no correction for the cell's charge, so they aren't transition levels. The nearest atoms needn't all be bonded.", "host_band_edges_on_r²SCAN+rVV10's_structure_with_the_mean_potentials_aligned": {"r²SCAN+rVV10": {"valence_band_top_eV": 0.0, "conduction_band_bottom_eV": 0.52}, "HSE06": {"valence_band_top_eV": -0.15, "conduction_band_bottom_eV": 0.61}}, "host_static_permittivity_in_r²SCAN_principal_values": [21.2, 119.8, 139.8], "r²SCAN+rVV10": {"moments_and_shares": "within VASP's atomic spheres", "by_charge": {"+1": {"nearest_atoms_Å": {"Te": [2.92, 2.92, 2.94, 2.94, 2.94]}, "largest_move_of_a_host_atom_Å": 0.3, "the_cell's_moment_μB": 0, "highest_filled_orbital": {"eV": -0.1, "percent_on_the_guest": 4}, "lowest_empty_orbital": {"eV": 0.6, "percent_on_the_guest": 1}}}}, "HSE06": {"moments_and_shares": "Hirshfeld's and Voronoi's, in our DFT code", "by_charge": {"+1": {"nearest_atoms_Å": {"Te": [2.94, 2.95, 2.95, 2.95, 2.97]}, "largest_move_of_a_host_atom_Å": 0.31, "the_cell's_moment_μB": 0, "highest_filled_orbital": {"eV": -0.14, "percent_on_the_guest": 2}, "lowest_empty_orbital": {"eV": 0.86, "percent_on_the_guest": 1}}}}, "DD-RSH-CAM": {"moments_and_shares": "Hirshfeld's and Voronoi's, in our DFT code", "by_charge": {"+1": {"nearest_atoms_Å": {"Te": [2.96, 2.96, 2.97, 2.97, 2.98]}, "largest_move_of_a_host_atom_Å": 0.33, "the_cell's_moment_μB": 0, "highest_filled_orbital": {"eV": -0.13, "percent_on_the_guest": 1}, "lowest_empty_orbital": {"eV": 0.75, "percent_on_the_guest": 1}}}}}, "structure": {"host": {"relaxed_in": "r²SCAN+rVV10", "relaxed_by": "our DFT code", "cell": {"a": 14.613, "b": 4.022, "c": 9.989, "beta": 94.73}, "sites": [["As", "4i", 0.1175, 0, 0.4386], ["As", "4i", 0.2951, 0, 0.8586], ["Te", "4i", 0.1283, 0, 0.9679], ["Te", "4i", 0.2785, 0, 0.3361], ["Te", "4i", 0.4653, 0, 0.7121]], "starting_structure": "a measured one from the Crystallography Open Database"}, "defect_in_r²SCAN+rVV10": {"supercell_vectors_Å": [[-0.856, 0.0, 9.952], [7.307, -10.054, 0.024], [7.307, 10.054, 0.024]], "the_16_nearest_atoms_from_the_guest_by_charge_Å": {"+1": [["As", -0.21, 0.0, 2.64], ["Te", 2.09, -1.95, -0.58], ["Te", 2.09, 1.95, -0.59], ["Te", -2.11, 2.05, 0.1], ["Te", -0.19, 0.0, -2.93], ["Te", -2.11, -2.05, 0.1], ["As", 3.22, 0.0, 0.94], ["As", -2.8, 0.0, -1.99], ["Te", -2.75, 0.0, 3.25], ["Te", 0.79, 2.04, 4.02], ["Te", 0.8, -2.04, 4.03], ["As", -0.23, 3.98, 2.44], ["As", -0.22, -3.98, 2.45], ["Te", -0.17, -3.98, -2.94], ["Te", -0.18, 3.99, -2.94], ["As", 2.93, 4.03, 0.88]]}}}, "notes": {"on all the methods": ["Charges from +3 to −1 were calculated, in a supercell of 50 atoms whose images lie 10.0 Å apart. There, at one mean-value k-point, away from Γ, VASP relaxed 120 defect structures with PBEsol, and then, with r²SCAN+rVV10, the best at each charge that the defect held. A relaxation stops, often at its first step in the second functional, once it is predicted to gain under 4 meV more in the first or 8 meV in the second (16 after its first step), and that gain is counted. One that runs out of steps may have up to 50 meV left. The size correction (after Kumagai and Oba) uses a static permittivity of 21 to 140 by axis. Of the structures in PBEsol, 72 began from random places, at charges of +3, +2 and +1, and 39 of these came to no usable end. An earlier best structure at each such charge was also relaxed further in PBEsol, towards a tolerance of 0.2 meV. Where PBEsol left other forms near the best there, the lowest few were relaxed in r²SCAN+rVV10 too. Last, four in PBEsol began from the best structure of a nearby charge. That stage, with its finds carried to nearby charges, lowered the first supercell's own state by 0.27 eV at +3. Since the first supercell's size can decide between close structures, two more of them, at a charge of +1, were relaxed in r²SCAN+rVV10 in a larger one too. No clearly lower state came of that.", "Only its likeliest places and some random ones were calculated, so a lower one may have been missed.", "A guest that takes a host atom's site, and leaves that atom between the others, can count as this defect too, but the search often misses such forms. The values aren't compared with those of the two as separate defects, which may cost less.", "Only the nearest neighbours are listed, so longer bonds may be left out.", "Every value leaves out spin–orbit coupling, which in r²SCAN+rVV10 narrows the host's gap by 0.14 eV (26%).", "The host was relaxed with its symmetry kept. On a coarser k-mesh that both codes took, VASP's gap with the supercell's PAW files differs from our DFT code's in HSE06 by −0.042 eV (−5.5%), and in DD-RSH-CAM by −0.019 eV (−3.1%). The conduction-band bottom is set by our DFT code's gap, so depths below it from VASP's cells would change by as much against VASP's own.", "DD-RSH-CAM's share of exact exchange comes from the electronic permittivity in r²SCAN, and wasn't made self-consistent. Fitted to the screening in the random-phase approximation on r²SCAN's bands, its inverse range is 1.20 Å⁻¹.", "The search can still miss a lower structure. In 91 settled defects of a random sample, twelve further random starting structures at each charge that they held lowered the least energy at some Fermi level by over 0.1 eV in 11, in r²SCAN's first supercell. The median of those falls was 0.4 eV (17% of the gap), and the largest 1.9 eV. Counting unstable charges too, 27 of 424 states fell by over 0.1 eV. This record's search had one more round than was tested there, and how often that still misses a structure wasn't measured.", "At a charge of +3, the search's last stage replaced its earlier state, for a gain of under 0.5 eV. That earlier state could still be the lower in a larger supercell or a hybrid.", "To scale any error here, 0.1 eV is 13% of this crystal's gap in HSE06. The tests and other runs of ours that the methods' notes cite mostly used earlier builds of the programs."], "on r²SCAN+rVV10": ["Aligned by the mean electrostatic potential, HSE06's valence-band top lies 0.15 eV below r²SCAN+rVV10's, and its conduction-band bottom 0.09 eV above r²SCAN+rVV10's, whose gap is 0.52 eV with the supercell's settings. Unless it is said below, a deep level stays put while those edges move, so its depth changes by that edge's shift.", "With r²SCAN+rVV10, VASP also relaxed the states that are stable or nearly so in a larger supercell, of 100 atoms whose images lie 14.6 Å apart, and corrected them likewise. That changed their energies by +0.17 eV at +2 and +0.09 eV at +1. In that cell they and the perfect crystal were last relaxed with four k-points in place of one, which by itself changed their energies by up to 0.01 eV, except that a state with a trapped or a widely spread carrier kept one, and takes that change from a state without it. One more state was run in that cell, but at a charge of +3, a carrier that was held in the first cell didn't stay localised there by our test, which can be too strict, so its energy is less sure. The results include those changes, while the structures are the first cell's. Any other charge takes the change of the nearest one that was repeated. Counting from the valence-band top, the first cell alone gave (+1/0) shallow, under 0.01 eV from the conduction-band bottom by a hydrogen-like model.", "The level (+1/0) is shallow: no deeper state of its electron was found by a search that began in PBEsol, and a hydrogen-like model with a calculated band mass of 0.18 free-electron masses binds it by under 0.01 eV.", "At a charge of +3 it or the atoms near it can rearrange, but the best such structure that was found misses being stable by 0.19 eV where it comes nearest: it has 4 Te at 2.72 to 3.15 Å and 1 As at 2.77 Å, and one Te atom has moved 1.0 Å away from it, and two Te have formed a bond of 2.87 Å.", "From its element at 0 K, whatever else that would form, it costs 0.12 eV less.", "At a charge of +3 and −1 at least one starting structure didn't settle, or moved atoms too far out for this cell, and is left out. Where Ag has a partly filled d or f shell, its levels are less sure, since r²SCAN misplaces such a shell. At a charge of +3 the search's last stage found a form 0.5 eV lower in PBEsol. It isn't counted, since it moved atoms too far out for this cell, may have distorted the crystal as a whole, or didn't settle in r²SCAN+rVV10, so such a state isn't ruled out, and the energy and levels at that charge may be off by as much.", "At a charge of +3 a lower form was found that couldn't be counted, and it may be stable.", "These numbers aren't settled, and are only for information. With the Fermi level at the valence-band top, the formation energy came out at 0.40 eV at a charge of +3.", "At a charge of +2, where it isn't stable, the last carriers may be the band's own, which only so small a cell holds near the defect.", "The chemical potentials rest on energies at 0 K in r²SCAN+rVV10, by our DFT code, of the elements, the host and any competing phases, each relaxed within its symmetry and searched for lower magnetic states in small cells. Those phases were picked from lists of known and predicted crystals by earlier calculations and learned potentials' estimates, so one may have been missed. Unmeasured cells that seem to be only the host with a little of the guest weren't counted."], "on HSE06": ["Our DFT code then relaxed the perfect cell and four of the defect's structures in HSE06, on the same lattice but without dispersion forces. The perfect cell's atoms moved by up to 0.03 Å, which gained 0.08 eV, and the defect's structures were given the same moves beforehand. The valence-band top and the gap of 0.73 eV are HSE06's by our DFT code for the crystal's own cell, whose atoms were relaxed likewise, but on a k-mesh and with its symmetry kept. That narrowed the gap by 0.03 eV.", "This hybrid lacks a form that a semilocal search found. At a charge of +3 a lower form was found that couldn't be counted, so its energy and levels aren't settled.", "At each structure's end our DFT code searched for a lower electronic state, with the net spin free. The atoms were held in that search, so it can miss a state that is lower only once they have moved. For the states that count it found none more than 0.03 eV lower.", "With r²SCAN+rVV10, VASP also relaxed the states that are stable or nearly so in a larger supercell, of 100 atoms whose images lie 14.6 Å apart, and corrected them likewise. That changed their energies by +0.17 eV at +2 and +0.09 eV at +1. In that cell they and the perfect crystal were last relaxed with four k-points in place of one, which by itself changed their energies by up to 0.01 eV, except that a state with a trapped or a widely spread carrier kept one, and takes that change from a state without it. One more state was run in that cell, but at a charge of +3, a carrier that was held in the first cell didn't stay localised there by our test, which can be too strict, so its energy is less sure. HSE06 wasn't run in that cell, and its energies at those charges are given the same changes. Any other charge takes the change of the nearest one that was repeated.", "As the Fermi level rises through the gap, the defect's charge goes from +1 to 0. (+1/0) is shallow: no deeper state of its electron was found, and a hydrogen-like model with a calculated band mass of 0.18 free-electron masses binds it by under 0.01 eV. No negative state was found to be stable in the gap.", "Counting from the valence-band top, the study from r²SCAN+rVV10's energies, in HSE06's gap of 0.76 eV on r²SCAN's structure, has (+1/0) shallow, under 0.01 eV from the conduction-band bottom by a hydrogen-like model.", "At a charge of +3 it can rearrange, but the best such structure that was found misses being stable by 0.11 eV where it comes nearest: it has 4 Te at 2.75 to 3.02 Å and 1 As at 2.86 Å, and one Te atom has moved 1.0 Å away from it, and two Te have formed a bond of 2.75 Å.", "In HSE06 some of the charge is in a band at a charge of 0, so that state is left out.", "The defect's own relaxation in HSE06 gained 0.15 eV at +3, 0.04 eV at +2 and 0.01 eV at +1.", "At a charge of +3 and −1 at least one starting structure didn't settle, or moved atoms too far out for this cell, and is left out. Where Ag has a partly filled d or f shell, its levels are less sure, since its starting structures and spins come from semilocal functionals, and a hybrid too can misplace such a shell. At a charge of +3 the search's last stage found a form 0.5 eV lower in PBEsol. It isn't counted, since it moved atoms too far out for this cell, may have distorted the crystal as a whole, or didn't settle in r²SCAN+rVV10, so such a state isn't ruled out, and the energy and levels at that charge may be off by as much.", "These further numbers aren't settled. A state at a charge of 0 isn't counted, since some of the charge is in a band. If it is counted, then by HSE06's own states, at +3, +2, +1 and 0, (+1/0) lies 0.01 eV below the conduction-band bottom. The energy of so spread an electron depends on the cell. At its one k-point, the perfect crystal's lowest empty level lies 0.16 eV above the conduction-band bottom, and the electron gains up to 0.09 eV by exchange with itself.", "A shallow level's depth isn't the hybrid's own, since the model takes the mass and permittivity that the study in r²SCAN used."], "on DD-RSH-CAM": ["Our DFT code then relaxed the perfect cell and four of the defect's structures in DD-RSH-CAM, on the same lattice but without dispersion forces. The perfect cell's atoms moved by up to 0.02 Å, which gained 0.01 eV, and the defect's structures were given the same moves beforehand. The valence-band top and the gap of 0.60 eV are DD-RSH-CAM's by our DFT code for the crystal's own cell, whose atoms were relaxed likewise, but on a k-mesh and with its symmetry kept. That hardly changed the gap. DD-RSH-CAM's share of exact exchange falls from 100% at short range to 3% at long range, which is the inverse of the crystal's electronic permittivity, and is half way between at 0.4 Å.", "At each structure's end our DFT code searched for a lower electronic state, with the net spin free. The atoms were held in that search, so it can miss a state that is lower only once they have moved. For the states that count it found none more than 0.03 eV lower.", "With r²SCAN+rVV10, VASP also relaxed the states that are stable or nearly so in a larger supercell, of 100 atoms whose images lie 14.6 Å apart, and corrected them likewise. That changed their energies by +0.17 eV at +2 and +0.09 eV at +1. In that cell they and the perfect crystal were last relaxed with four k-points in place of one, which by itself changed their energies by up to 0.01 eV, except that a state with a trapped or a widely spread carrier kept one, and takes that change from a state without it. One more state was run in that cell, but at a charge of +3, a carrier that was held in the first cell didn't stay localised there by our test, which can be too strict, so its energy is less sure. DD-RSH-CAM wasn't run in that cell, and its energies at those charges are given the same changes. Any other charge takes the change of the nearest one that was repeated.", "As the Fermi level rises through the gap, the defect's charge goes from +1 to 0. (+1/0) is shallow: no deeper state of its electron was found, and a hydrogen-like model with a calculated band mass of 0.18 free-electron masses binds it by under 0.01 eV. No negative state was found to be stable in the gap.", "Counting from the valence-band top, the study from r²SCAN+rVV10's energies, in HSE06's gap of 0.8 eV, has (+1/0) shallow, under 0.01 eV from the conduction-band bottom by a hydrogen-like model.", "At a charge of +3 it can rearrange, but the best such structure that was found misses being stable by 0.37 eV where it comes nearest: it has 4 Te at 2.76 to 3.02 Å and 1 As at 2.90 Å, and one Te atom has moved 1.0 Å away from it, and two Te have formed a bond of 2.80 Å.", "In DD-RSH-CAM some of the charge is in a band at a charge of +2 and 0, so those are left out.", "The defect's own relaxation in DD-RSH-CAM gained 0.07 eV at +3 and 0.03 eV at +1.", "At a charge of +3 and −1 at least one starting structure didn't settle, or moved atoms too far out for this cell, and is left out. Where Ag has a partly filled d or f shell, its levels are less sure, since its starting structures and spins come from semilocal functionals, and a hybrid too can misplace such a shell. At a charge of +3 the search's last stage found a form 0.5 eV lower in PBEsol. It isn't counted, since it moved atoms too far out for this cell, may have distorted the crystal as a whole, or didn't settle in r²SCAN+rVV10, so such a state isn't ruled out, and the energy and levels at that charge may be off by as much.", "These further numbers aren't settled. A state at a charge of 0 isn't counted, since some of the charge is in a band. If it is counted, then by DD-RSH-CAM's own states, at +3, +2, +1 and 0, (+1/0) lies 0.03 eV inside the conduction band. The energy of so spread an electron depends on the cell. At its one k-point, the perfect crystal's lowest empty level lies 0.14 eV above the conduction-band bottom, and the electron gains up to 0.06 eV by exchange with itself.", "A shallow level's depth isn't the hybrid's own, since the model takes the mass and permittivity that the study in r²SCAN used."]}, "run_times": ["HSE06 single point, with a search for lower states, in our DFT code (50 atoms): 313 s on 8 vCPUs (AMD EPYC).", "HSE06 relaxation, with a search for lower states, in our DFT code, 6 runs (50 to 51 atoms): 403 to 1,565 s each on 8 vCPUs (AMD EPYC, Intel Xeon).", "HSE06 band edges of the host in our DFT code, 2 runs (10 atoms): 56 to 106 s each on 16 vCPUs (Intel Xeon).", "HSE06 relaxation of the host's own cell in our DFT code (10 atoms): 131 s on 8 vCPUs (Intel Xeon).", "DD-RSH-CAM single point, with a search for lower states, in our DFT code (50 atoms): 713 s on 8 vCPUs (Intel Xeon).", "DD-RSH-CAM relaxation, with a search for lower states, in our DFT code, 5 runs (50 to 51 atoms): 764 to 1,634 s each on 8 vCPUs (AMD EPYC, Intel Xeon).", "DD-RSH-CAM band edges of the host in our DFT code, 2 runs (10 atoms): 115 to 121 s each on 16 vCPUs (Intel Xeon).", "DD-RSH-CAM relaxation of the host's own cell in our DFT code (10 atoms): 118 s on 8 vCPUs (Intel Xeon).", "HSE06 single point of a reference in our DFT code (1 atoms): 9 s on 8 vCPUs (AMD EPYC).", "r²SCAN+rVV10 single point, with a search for lower states, in our DFT code, 2 runs (50 to 51 atoms): 110 to 160 s each on 8 vCPUs (Intel Xeon).", "r²SCAN+rVV10 single point of a reference in our DFT code (1 atoms): 4 s on 8 vCPUs (AMD EPYC)."]}